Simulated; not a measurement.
{"formula": "Ba3CeRe2N8", "space_group": "P-3m1", "property": "electric field gradients and quadrupole couplings", "method": {"name": "r²SCAN", "program": "dft", "known_error": "In our tests on 74 crystals, 83 quadrupole couplings of various elements lay typically 10% from the measured ones, and within 25% four times in five, though small ones can be far off."}, "notes": ["The gradients are for atoms at rest. Vzz is the tensor's principal value of largest size. A coupling is the size of eQVzz/h, for the isotope's tabulated quadrupole moment Q (Stone, IAEA, INDC(NDS)-0833, 2021). A site's number counts its element's sites in the structure's order. The gradients are calculated with harder PAW data than usual, which can change the gradients at elements other than Re by about a tenth.", "Spin–orbit coupling is left out, which can move the gradients at and beside Ce and Re. In our tests it moved some heavy elements' by next to nothing, and Bi's in Bi₂Se₃ by over half.", "The remaining notes are on the crystal's structure and ground state.", "The gap in r²SCAN is typically 20 to 30% too narrow, by our tests.", "With spin–orbit coupling a gap in r²SCAN is usually too narrow, so it needn't be nearer the real one than the gap without."], "structure": {"cell": {"a": 6.118, "c": 7.782}, "sites": [["Ba", "1a", 0, 0, 0], ["Ba", "2d", "1/3", "2/3", 0.3297], ["Ce", "1b", 0, 0, 0.5], ["Re", "2d", "1/3", "2/3", 0.7736], ["N", "2d", "1/3", "2/3", 0.9986], ["N", "6i", 0.172, 0.828, 0.6889]], "relaxed_in": "r²SCAN", "starting_structure": "a calculated one from the Alexandria database"}, "values": {"sites": {"Ba1": {"Vzz_1e21_V_per_m2": -15.5, "asymmetry": 0.0, "isotope": "137Ba", "quadrupole_coupling_size_MHz": 88.5, "highest_NQR_line_MHz": 44.3}, "Ba2": {"Vzz_1e21_V_per_m2": -5.43, "asymmetry": 0.0, "isotope": "137Ba", "quadrupole_coupling_size_MHz": 31.0, "highest_NQR_line_MHz": 15.5}, "Ce": {"Vzz_1e21_V_per_m2": -17.1, "asymmetry": 0.0}, "Re": {"Vzz_1e21_V_per_m2": -5.35, "asymmetry": 0.0, "Vzz_axis": "along c (towards a neighbouring N)", "isotope": "187Re", "quadrupole_coupling_size_MHz": 251, "highest_NQR_line_MHz": 75.3}, "N1": {"Vzz_1e21_V_per_m2": -2.95, "asymmetry": 0.0, "isotope": "14N", "quadrupole_coupling_size_MHz": 1.46, "highest_NQR_line_MHz": 1.09}, "N2": {"Vzz_1e21_V_per_m2": 1.55, "asymmetry": 0.57, "isotope": "14N", "quadrupole_coupling_size_MHz": 0.767, "highest_NQR_line_MHz": 0.685}}}, "ground_state": {"method": "r²SCAN", "program": "dft", "energy_above_hull_meV_per_atom": 0, "magnetic_order": "none"}, "notes_on_the_results": {"notes": ["By Löwdin's projections, Re's d orbitals hold 5.06 electrons, and dxy + dx²−y² − (dxz + dyz)/2 − dz² is −0.09, with z along the axis of Vzz. These counts move charge from anions to cations, so they compare only between sites with like neighbours, and to about 0.03 electron. A positive imbalance makes Vzz more positive, but uneven p orbitals, which aren't counted, often outweigh it."]}, "run_times": {"this_property": ["r²SCAN single point with electric field gradients (14 atoms, 144 k-points, 800 eV cutoff): 58 s on 4 vCPUs (Intel Xeon).", "r²SCAN single point (14 atoms, 144 k-points): 20 s on 4 vCPUs (Intel Xeon).", "Together these used 5.2 vCPU-minutes."]}}